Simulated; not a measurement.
{"formula": "Be2GeSiN4", "space_group": "I-4", "property": "Raman spectrum", "method": {"name": "harmonic modes at Γ, from force constants, Born charges and Raman tensors by perturbation theory in r²SCAN, with Placzek's formula for a powder's areas at 532 nm and 300 K, off resonance", "program": "The DFT code, with our own scripts for the modes, their symmetries and their areas", "known_error": "In our tests on 40 insulators, half of 110 measured Raman lines were met within 1.4%, and nine in ten within 7%; the line of largest area was the one that is measured strongest in 8 of 10 crystals (whose spectra we took from memory), and no efficiency was set against a measured one."}, "notes": ["Strongest means of largest area. Widths aren't calculated, and a narrow line may stand taller.", "Stability away from Γ wasn't calculated.", "The remaining notes are on the crystal's structure and ground state.", "The gap in r²SCAN is typically 20 to 30% too narrow, by our tests."], "structure": {"cell": {"a": 4.115, "c": 8.267}, "sites": [["Be", "2a", 0, 0, 0], ["Be", "2c", 0, 0.5, 0.25], ["Ge", "2b", 0, 0, 0.5], ["Si", "2d", 0, 0.5, 0.75], ["N", "8g", 0.2377, 0.2441, 0.8704]], "relaxed_in": "r²SCAN", "starting_structure": "a calculated one from the Open Quantum Materials Database"}, "values": {"lines_allowed_by_symmetry": 15, "strongest_line_cm-1": 697, "strongest_line_percent_of_area": 66, "strongest_line_efficiency_1e-9_per_cm_per_sr": 260, "total_efficiency_1e-9_per_cm_per_sr": 390, "lines": [{"frequency_cm-1": 339, "symmetry": "E", "area_percent_of_strongest": "<1", "kinetic_energy_and_motion": "Ge 46%, Si 25%, N 21%"}, {"frequency_cm-1": 371, "symmetry": "B", "area_percent_of_strongest": 1, "kinetic_energy_and_motion": "Ge 49%, N 22%, Be 21%"}, {"frequency_cm-1": 510, "symmetry": "B", "area_percent_of_strongest": 2, "kinetic_energy_and_motion": "Si 42%, Be 41%, N 17%"}, {"frequency_cm-1": 530, "symmetry": "E", "area_percent_of_strongest": 3, "kinetic_energy_and_motion": "N 73%, Si 15%"}, {"frequency_cm-1": 623, "symmetry": "E", "area_percent_of_strongest": "<1", "kinetic_energy_and_motion": "Be 76%, N 21%; stretches Be–N"}, {"frequency_cm-1": 645, "symmetry": "A", "area_percent_of_strongest": 4, "kinetic_energy_and_motion": "N 100%; stretches Be–N"}, {"frequency_cm-1": 657, "symmetry": "E", "area_percent_of_strongest": 1, "kinetic_energy_and_motion": "Be 69%; stretches Be–N"}, {"frequency_cm-1": 666, "symmetry": "B", "area_percent_of_strongest": 2, "kinetic_energy_and_motion": "N 51%, Be 48%; stretches Be–N"}, {"frequency_cm-1": 697, "symmetry": "A", "area_percent_of_strongest": 100, "kinetic_energy_and_motion": "N 100%"}, {"frequency_cm-1": 710, "symmetry": "E", "area_percent_of_strongest": 11, "kinetic_energy_and_motion": "N 64%, Be 26%; stretches Be–N"}, {"frequency_cm-1": 729, "symmetry": "B", "area_percent_of_strongest": 2, "kinetic_energy_and_motion": "Be 75%; stretches Be–N"}, {"frequency_cm-1": 772, "symmetry": "B", "area_percent_of_strongest": 8, "kinetic_energy_and_motion": "N 94%"}, {"frequency_cm-1": 825, "symmetry": "E", "area_percent_of_strongest": 5, "kinetic_energy_and_motion": "N 75%, Si 22%; stretches Si–N"}, {"frequency_cm-1": 843, "symmetry": "A", "area_percent_of_strongest": 8, "kinetic_energy_and_motion": "N 100%; stretches Si–N"}, {"frequency_cm-1": 853, "symmetry": "B", "area_percent_of_strongest": 3, "kinetic_energy_and_motion": "N 73%, Si 22%; stretches Si–N"}], "optical_modes_by_where_symmetry_allows_them": {"Raman": "3A", "Raman and infrared": "6B + 6E"}, "mean_electronic_permittivity": 4.59}, "ground_state": {"method": "r²SCAN", "program": "dft", "energy_above_hull_meV_per_atom": 7, "magnetic_order": "none"}, "notes_on_the_results": {"notes": ["Polar modes are given at their transverse frequencies, with only the Raman area that is scattered within about 15 cm⁻¹ of those. Their longitudinal and oblique waves scatter at other frequencies, up to 1022 cm⁻¹, and are left out of the lines, the total and the shares."]}, "run_times": {"this_property": ["r²SCAN DFPT Γ-point phonons, permittivity and Born charges with their ground state (8 atoms, 128 k-points, 128-point k-mesh for the density and further k-points of its own for the field's response): 21 s on 4 vCPUs (Intel Xeon 6975P-C).", "r²SCAN DFPT Raman tensors and χ⁽²⁾ with their ground state (8 atoms, 4×4×4 k-mesh, 6×6×6 k-mesh for the density and further k-points of its own for the field's response): 13 s on 16 vCPUs (AMD EPYC).", "Together these used 4.9 vCPU-minutes."]}}